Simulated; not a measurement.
{"property": "formation energy and charge levels of a defect in a 2D semiconductor or insulator", "host": "monolayer PdS₂ (pentagonal)", "formula": "PdS2", "defect": "Ru on a site of Pd", "symbol": "Ru_Pd", "series": ["Atoms on a site of Pd, in monolayer PdS₂, with what is put in changing", "Monolayers with Ru on the site of a cation, with the host changing"], "method": "Plane-wave PAW DFT in our DFT code, on a free-standing monolayer that repeats only in its plane, with no symmetry and no vibrations. r²SCAN+rVV10 made 83 rough relaxations in a cell of 48 sites at one k-point, from different sites, remade bonds, random moves and net spins, and from the lowest neutral shapes among 120 relaxations in a learned potential. The search had no starts from the learned potential PET-MAD. In 3,051 other cases its starts gave a neutral form over 0.1 eV (4% of a typical gap) below the other first starts' in 1.0%, and such a form of another defect in 2.4%. That test covered only neutral states. r²SCAN+rVV10 relaxed the lowest few at each charge in the main cell of 72 sites at Γ, and HSE06, which has no dispersion here, relaxed the lowest few of those, and each charge's shape at the next. r²SCAN+rVV10 also tried HSE06's lowest. rev-vdW-DF2 relaxed only r²SCAN+rVV10's lowest, or failing that HSE06's. Each of these three functionals has its own lattice, which is held. Forces were brought under 0.025 eV/Å. The charges from −2 to +2 were tried. The screened hybrid is a single point on HSE06's structure. It is r²SCAN with a share of exact exchange that follows the sheet's calculated screening, from 7% at short range to 100% at long range. Spin–orbit coupling is only in the values that name it, which are single points with any moment along the normal. Each listed charge's lowest state in the main cell was tested by our DFT code's search for lower electronic states. A charged cell is corrected to a lone defect by our own form of the dielectric-slab correction (after Komsa and others, Phys. Rev. X 4, 031044), with r²SCAN+rVV10's static polarisabilities and the far atoms' potentials.", "lab_check_and_known_error": "This kind missed its lab check for levels, sites and ionisation energies, and passed it for the type of doping. The levels were measured by tunnelling in Mo and W dichalcogenides on substrates, while these sheets are free, and are themselves uncertain by 0.1 to 0.35 eV. With spin–orbit shifts added, HSE06's one-electron levels missed 21 measured depths by 0.30 eV on average (14% of the gap, against a mark of 10%), mostly by being shallower, and ordered 87% of clearly different pairs rightly. Its charge transition levels missed 12 by 0.29 eV (15%), the screened hybrid's by 0.27 (14%), and both ordered only 55% rightly. HSE06 had the measured type of doping in 24 of 26 cases, and the site, shape or spin in 10 of 14, some of them measured on thicker crystals, and two hosts' ionisation energies missed by 3% on average. Before doubtful measurements were set aside those were 25 of 29, 10 of 15 and, for three hosts, 6%. No formation energy was checked against a measurement. In r²SCAN+rVV10, and mostly in Mo and W dichalcogenides, a cell about twice as large moved formation energies and levels by 0.02 eV on average (under 1% of the mean energy or gap), though a shallow carrier's can move by 0.2. In that functional VASP repeated 49 formation energies to 0.02 eV on average (0.7% of their mean size), and 99 levels to under 0.01 eV (0.3% of the gap). In 59 cases from across this kind, a search with three times the starts found an HSE06 state that was over 0.1 eV lower (4% of a typical gap) at 10 of 195 charges, by up to 0.85 eV, though at none in a Mo or W dichalcogenide.", "definitions": "A defect counts as named while its guests stay near their sites and no other atom leaves its own by most of a bond. Other defects of the same atoms, such as swaps, weren't searched in full. Charge transition levels are thermodynamic, between the lowest shapes and spins found at each charge, and include the weakly screened energy of charging a sheet in vacuum. Of the band gaps, only the screened hybrid's and G₀W₀'s have that energy too, so a level just beyond another method's edge (a negative depth) can be inside a free sheet's gap. The screened hybrid's depths can be a few tenths of an eV too large, as its gap is mostly wider than G₀W₀'s and lacks spin–orbit coupling. A substrate or a dielectric would narrow the gap, and make donors and acceptors shallower. A carrier spreads over the cell if its mean weight on the outer half of the atoms is over 60% of that on all. A charge that is only such a carrier isn't counted, and a method that doesn't hold a charge has no value for its levels. A defect that is positive at mid-gap acts as a donor, and one that is negative as an acceptor, while a neutral one may still be a deep trap. There two charges are given where a level lies within 0.1 eV, and a neutral defect's spread carrier counts as given up. The screening length is 2π times the in-plane polarisability. One-electron levels are Kohn–Sham eigenvalues above that method's valence band, aligned by the far atoms with no charge correction. They're among the ten bands on either side of the last filled one, less those that spread over the cell. Without spin or spin–orbit coupling each holds two electrons. HSE06's solid reservoirs have r²SCAN+rVV10's cells, which are scaled to its own minimum unless they hold layers, chains or molecules. In a limit that is rich in one of the host's elements, the monolayer sets the other's, and no further compound is considered. A method in which the monolayer is unstable against its elements has no such limits. Heights count from the bent sheet, and nearest atoms are in Å from the defect's middle, with z along the normal. Moments are Hirshfeld's. A small v is a vacancy.", "notes": ["HSE06 suits metals poorly, so its formation energies that rest on metallic Pd are less sure, though the levels don't rest on that. In HSE06, r²SCAN+rVV10 and rev-vdW-DF2 that metal has a cohesion of about 3.0, 4.4 and 4.0 eV an atom.", "HSE06 suits metals poorly, so its formation energies that rest on metallic Ru are less sure, though the levels don't rest on that. In HSE06, r²SCAN+rVV10 and rev-vdW-DF2 that metal has a cohesion of about 5.3, 6.7 and 7.2 eV an atom.", "At the charge +2, HSE06 didn't hold a further hole at the defect.", "At the charge -2, HSE06 didn't hold a further electron at the defect."], "host_values": {"lattice_constants_Å": {"HSE06": [5.427, 5.524], "r²SCAN+rVV10": [5.407, 5.526], "rev-vdW-DF2": [5.435, 5.551]}, "bonds_in_HSE06_Å": {"S–S": [2.08], "Pd–S": [2.31, 2.32]}, "band_gap_eV": {"HSE06": 2.19, "screened hybrid": 2.76, "r²SCAN+rVV10": 1.44, "rev-vdW-DF2": 1.3, "r²SCAN+rVV10 with spin–orbit coupling": 1.41, "G₀W₀ from r²SCAN, on HSE06's structure": 2.49}, "valence_band_from_the_vacuum_eV": {"HSE06": -6.2, "screened hybrid": -6.53, "r²SCAN+rVV10": -5.75, "rev-vdW-DF2": -5.78, "r²SCAN+rVV10 with spin–orbit coupling": -5.75}, "static_screening_length_in_r²SCAN+rVV10_Å": 24.8, "formation_energy_eV_per_formula_unit": {"HSE06": -1.29, "r²SCAN+rVV10": -0.65, "rev-vdW-DF2": -0.58}}, "formation_energy_when_neutral_eV": {"from hcp Ru and fcc Pd": {"HSE06": 1.19, "r²SCAN+rVV10": 1.41, "rev-vdW-DF2": 1.69}, "on the two limits": "They are lower bounds, since a guest's own compounds with the host's elements may form first, which can raise them by several eV.", "S-rich, with Ru from hcp Ru": {"HSE06": -0.1, "r²SCAN+rVV10": 0.76, "rev-vdW-DF2": 1.11}, "Pd-rich, with Ru from hcp Ru": {"HSE06": 1.19, "r²SCAN+rVV10": 1.41, "rev-vdW-DF2": 1.69}}, "charge_with_the_Fermi_level_at_mid_gap": {"HSE06": "0", "screened hybrid": "0", "r²SCAN+rVV10": "0", "rev-vdW-DF2": "0"}, "charges_stable_within_the_gap": {"HSE06": [0, -1], "screened hybrid": [1, 0, -1]}, "charge_transition_levels": [{"transition": "(+1/0)", "from_the_vacuum_eV": {"HSE06": -6.38, "screened hybrid": -6.29, "r²SCAN+rVV10": -6.1, "rev-vdW-DF2": -6.1, "r²SCAN+rVV10 with spin–orbit coupling": -6.1}, "above_the_valence_band_eV": {"HSE06": -0.18, "screened hybrid": 0.23, "r²SCAN+rVV10": -0.35, "rev-vdW-DF2": -0.32, "r²SCAN+rVV10 with spin–orbit coupling": -0.36}, "below_the_conduction_band_eV": {"HSE06": 2.36, "screened hybrid": 2.52, "r²SCAN+rVV10": 1.79, "rev-vdW-DF2": 1.62, "r²SCAN+rVV10 with spin–orbit coupling": 1.77}}, {"transition": "(0/-1)", "from_the_vacuum_eV": {"HSE06": -4.34, "screened hybrid": -4.46, "r²SCAN+rVV10": -4.48, "rev-vdW-DF2": -4.71, "r²SCAN+rVV10 with spin–orbit coupling": -4.48}, "above_the_valence_band_eV": {"HSE06": 1.87, "screened hybrid": 2.07, "r²SCAN+rVV10": 1.27, "rev-vdW-DF2": 1.07, "r²SCAN+rVV10 with spin–orbit coupling": 1.27}, "below_the_conduction_band_eV": {"HSE06": 0.32, "screened hybrid": 0.68, "r²SCAN+rVV10": 0.16, "rev-vdW-DF2": 0.23, "r²SCAN+rVV10 with spin–orbit coupling": 0.14}}], "agreement_of_the_methods": "HSE06, r²SCAN+rVV10 and rev-vdW-DF2 agree on the sign of the formation energy from the elements, and span 0.50 eV, or 30% of the largest. HSE06, screened hybrid, r²SCAN+rVV10 and rev-vdW-DF2 agree on its charge at mid-gap. From the vacuum, the 4 functionals' (+1/0) levels span 0.28 eV, or 13% of HSE06's gap. From the vacuum, the 4 functionals' (0/-1) levels span 0.37 eV, or 17% of HSE06's gap.", "states": [{"charge": 1, "method": "HSE06", "net_spin_μB": 3, "structure": "One Ru lies 0.09 Å along the normal from a site of Pd, with 4 S at 2.26 (×2) and 2.31 (×2) Å. The sheet bends by 0.2 Å across the cell.", "largest_moments_μB": ["Ru 1.98", "S 0.22", "S 0.17", "S 0.09", "S 0.08", "S 0.06", "S 0.06"], "Bader_charges_e": ["Ru +0.83"], "one_electron_levels_in_the_gap_eV": {"HSE06": ["2.06: up, empty, 53% on S, 46% on Pd", "0.75: down, empty, 45% on S, 42% on Ru, 13% on Pd", "0.88: down, empty, 45% on Ru, 44% on S, 11% on Pd", "1.27: down, empty, 80% on Ru, 16% on S", "2.11: down, empty, 53% on S, 45% on Pd"], "r²SCAN+rVV10 with spin–orbit coupling": ["0.17: empty", "0.41: empty", "0.54: empty", "1.36: empty", "1.41: empty"]}, "charge_correction_eV": 0.73, "nearest_atoms": ["Ru 0.00 0.00 -0.02", "S -2.15 -0.63 0.27", "S -0.62 2.16 0.29", "S 0.55 -2.17 -0.56", "S 2.16 0.57 -0.65", "S 3.28 -0.64 0.62", "S -3.39 0.63 -0.79", "S -0.66 -3.41 0.59", "S 0.60 3.42 -0.79"], "next_states_found": [{"higher_by_eV": {"HSE06": 0.2}, "net_spin_μB": 1, "structure": "One Ru lies on a site of Pd, with 4 S at 2.26 (×2), 2.29 and 2.32 Å. The sheet bends by 0.2 Å across the cell."}]}, {"charge": 0, "method": "HSE06", "net_spin_μB": 2, "structure": "One Ru lies on a site of Pd, with 4 S at 2.29 (×2) and 2.34 (×2) Å.", "largest_moments_μB": ["Ru 1.71", "S 0.07", "S 0.07"], "Bader_charges_e": ["Ru +0.73"], "one_electron_levels_in_the_gap_eV": {"HSE06": ["0.04: down, filled, 59% on S, 22% on Pd, 19% on Ru", "1.75: down, empty, 52% on Ru, 34% on S, 14% on Pd", "2.13: down, empty, 68% on Ru, 22% on S, 10% on Pd"], "r²SCAN+rVV10 with spin–orbit coupling": ["0.09: filled", "0.79: empty", "1.10: empty"]}, "nearest_atoms": ["Ru 0.00 0.00 -0.01", "S -0.57 2.15 0.52", "S 0.57 -2.16 -0.55", "S -2.16 -0.62 0.65", "S 2.16 0.62 -0.68", "S 3.30 -0.60 0.59", "S -3.30 0.60 -0.61", "S -0.59 -3.40 0.64", "S 0.59 3.41 -0.67"]}, {"charge": -1, "method": "HSE06", "net_spin_μB": 1, "structure": "One Ru lies on a site of Pd, with 4 S at 2.29 (×3) and 2.31 Å.", "largest_moments_μB": ["Ru 0.99"], "Bader_charges_e": ["Ru +0.52"], "one_electron_levels_in_the_gap_eV": {"HSE06": ["0.04: up, filled, 46% on Ru, 39% on S, 15% on Pd", "0.13: up, filled, 71% on S, 27% on Pd", "0.53: up, filled, 49% on Ru, 40% on S, 12% on Pd", "0.79: up, filled, 46% on S, 41% on Ru, 13% on Pd", "0.00: down, filled, 70% on S, 29% on Pd", "0.13 (×2): down, filled, 53% on S, 28% on Ru, 18% on Pd", "0.81: down, filled, 55% on Ru, 34% on S, 11% on Pd", "1.01: down, filled, 53% on Ru, 37% on S, 10% on Pd"], "r²SCAN+rVV10 with spin–orbit coupling": ["0.08 (×2): filled", "0.39: filled", "0.58: filled", "0.66: filled", "0.83: filled"]}, "charge_correction_eV": 0.71, "nearest_atoms": ["Ru 0.00 0.00 0.00", "S -0.58 2.13 0.62", "S 0.58 -2.13 -0.62", "S -2.13 -0.63 0.62", "S 2.13 0.63 -0.62", "S 3.30 -0.60 0.62", "S -3.30 0.60 -0.62", "S 0.56 3.39 -0.61", "S -0.56 -3.39 0.61"]}], "lowest_neutral_shapes_of_the_search": [{"method": "r²SCAN+rVV10, roughly, in the small cell", "above_the_lowest_eV": 0.0, "net_spin_μB": 2, "structure": "One Ru lies on a site of Pd, with 4 S at 2.28 (×2) and 2.33 (×2) Å."}, {"method": "r²SCAN+rVV10, roughly, in the small cell", "above_the_lowest_eV": 1.33, "net_spin_μB": 2, "structure": "One S lies 0.49 Å outwards and 1.02 Å sideways from a site of S, with 1 S at 2.08 Å, 1 Ru at 2.38 Å and 1 Pd at 2.40 Å. From it, that site's other neighbours are 1 Pd at 3.52 Å. One Ru lies 0.17 Å along the normal and 0.17 Å sideways from a site of Pd, with 5 S at 2.30 (×3), 2.38 and 3.01 Å. Those two sites are 3.38 Å apart. Of the host's atoms, these have drawn together: Pd–S from 3.38 to 2.41 Å. The sheet bends by 0.2 Å across the cell."}, {"method": "r²SCAN+rVV10, roughly, in the small cell", "above_the_lowest_eV": 1.38, "net_spin_μB": 2, "structure": "One S lies 1.00 Å outwards and 0.35 Å sideways from a site of S, with 1 Ru at 2.15 Å and 1 Pd at 2.31 Å. From it, that site's other neighbours are 1 S at 3.25 Å. One Ru lies 1.24 Å sideways from a site of Pd, with 4 S at 2.15, 2.27, 2.30 and 2.52 Å and 2 Pd at 3.12 and 3.23 Å. From it, that site's other neighbours are 1 S at 3.55 Å. Those two sites are 2.33 Å apart. The sheet bends by 0.3 Å across the cell."}], "run_times": ["r²SCAN+rVV10 single point in our DFT code (48 atoms): 17 s on 4 vCPUs (AMD EPYC).", "r²SCAN+rVV10 rough relaxations of the search, up to eight in turn, in our DFT code, 19 runs (48 atoms): 98 to 1,942 s each on 4 vCPUs (AMD EPYC 9755).", "relaxations with a learned potential, and not DFT (48 atoms): 3 s on one shared H100.", "r²SCAN+rVV10 single point in our DFT code, 5 runs (72 atoms): 18 to 107 s each on 16 vCPUs (AMD EPYC, AMD EPYC 9755).", "r²SCAN+rVV10 relaxation in our DFT code, 11 runs (72 atoms): 75 to 235 s each on 16 vCPUs (AMD EPYC 9755, Intel Xeon 6975P-C).", "HSE06 single point in our DFT code (72 atoms): 10 s on one H200.", "HSE06 relaxation in our DFT code, 6 runs (72 atoms): 13 to 22 s each on one H100.", "HSE06 search for a lower electronic state in our DFT code, 4 runs (72 atoms): 30 to 112 s each on one H100.", "r²SCAN+rVV10 search for a lower electronic state in our DFT code, 4 runs (72 atoms): 165 to 252 s each on 16 vCPUs (AMD EPYC 9755).", "screened hybrid single point in our DFT code (72 atoms): 20 s on one H100.", "screened hybrid single point with a search for a lower electronic state in our DFT code, 3 runs (72 atoms): 63 to 75 s each on one H100.", "rev-vdW-DF2 single point in our DFT code (72 atoms): 16 s on 16 vCPUs (AMD EPYC).", "rev-vdW-DF2 relaxation with a search for a lower electronic state in our DFT code, 3 runs (72 atoms): 177 to 186 s each on 16 vCPUs (AMD EPYC 9755).", "r²SCAN+rVV10 spin–orbit single point in our DFT code (72 atoms): 13 s on one H100.", "r²SCAN+rVV10 spin–orbit single point with a search for a lower electronic state in our DFT code, 3 runs (72 atoms): 26 to 36 s each on one H100."]}